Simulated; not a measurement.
{"material": "amorphous SiO₂/largely crystalline HfO₂ with an oxide layer of 75% Nb and 25% Sr", "family": "dipole layers between amorphous silica and largely crystalline hafnia", "design": {"dopant": "Sr", "codopant": "Nb", "share": 75}, "added_cations_1e14_per_cm2": {"Nb": 5.44, "Sr": 1.81}, "method": "Learned potentials made this structure. NEP89 quenched the two films, and PET-MAD relaxed them, and then, with every mass set to 25 u, melted the middle of the stack at 5000 K, held it at 3200 K for 4.5 ps, cooled it to 1400 K in 9 ps and then to 100 K, and relaxed it. r²SCAN at 500 eV (PAW, Γ point, dipole correction) then relaxed it for up to 12 steps, towards 0.12 eV/Å. Atoms tagged 0 stayed where the potentials put them, and those tagged 2 moved as one body. The undoped stacks' and crystalline oxides' values were calculated beforehand in the DFT code, with the same PAW files. A threshold shift is the vacuum step of a blank, which is the same stack with a layer of HfO₂, less this stack's.", "check_against_measurements": "This method missed its check: for six elements, differences between mean shifts were 0.32 V off, where 0.25 was allowed and predicting no change gives 0.44. That supports a large change's direction, and not its size. The other quantities are unchecked. No measured shift was compared for Nb. Measured with Sr alone, in other stacks: the most negative of five caps of unknown dose (Kirsch et al., Applied Physics Letters, 2008), whose shifts were 0.25 to 0.6 V in size (Sivasubramani et al., VLSI Symposium 2007).", "limits": "There is no silicon channel, gate metal or fixed charge, and the layer was put at the interface by hand. The potentials have no explicit long-range electrostatics. PET-MAD's energies favour large dipoles more than r²SCAN's do, so it probably exaggerates differences between layers. The slab's free faces can set its gap. The melt's height is fixed by an assumed volume for each oxide, which the added thickness mostly repeats.", "note": "This is one small glass. Its step scatters from glass to glass by 0.6 to 1.2 V, depending on the layer, so only the mean of many is a prediction. A state's shares are as the DFT code divides it among the atoms, and another division would give other shares.", "zero_of_the_shifts": "The blank only adds HfO₂ to HfO₂, which should shift nothing, yet its vacuum step lies 0.26 ± 0.05 V from that of the stack with no layer, for an unknown cause. So the zero of these shifts is unsure by about that much, and those from the blank were mostly more negative than the measured ones.", "threshold_shift_of_all_cells_V": {"mean": -0.516, "standard_error": 0.071, "cells": 128, "mean_from_the_stack_with_no_layer": -0.252}, "r2SCAN": {"vacuum_step_hafnia_less_silica_eV": -0.733, "slab_gap_eV": 3.326, "highest_filled_state_shares": {"O": 0.95, "Si": 0.0, "Hf": 0.05, "Nb": 0.0, "Sr": 0.0}, "lowest_empty_state_shares": {"O": 0.32, "Si": 0.0, "Hf": 0.04, "Nb": 0.64, "Sr": 0.0}, "threshold_shift_V": -0.243, "largest_force_left_eV_per_angstrom": 0.119, "dopants": {"Nb": {"effective_coordination_number": 4.44, "oxygen_bond_angstrom": 1.905, "share_of_its_oxygens_on_Si": 0.0, "share_of_its_oxygens_on_Hf": 0.65}, "Sr": {"effective_coordination_number": 5.47, "oxygen_bond_angstrom": 2.608, "share_of_its_oxygens_on_Si": 0.08, "share_of_its_oxygens_on_Hf": 0.42}}, "Si_O_Si_bridges": 48, "oxygens_on_one_Si": 0, "O_O_bonds": 0}, "structure_from_the_learned_potentials": {"cell_angstrom": [10.5, 10.5, 30.0], "elements": "O O O O O O Si O Si Si Si O O O O O Si Si Si O O O O O O Si Si Si O O O Si O O O O Si O O O O Si O O O O Si Si O O Si Si O O Si O O O O O Si Si Si Si O O O Si O O O Si O O Hf O O Hf O Hf O O O Hf O Hf O O O O Hf O Hf Hf Hf Hf O O O O O O Hf O O O Hf O Hf O O O O Hf O O Hf Hf O O O Hf O O Hf O Hf O O O Hf Hf O O O Hf Hf O O O O Hf O O Nb Nb O Sr O O O O O Nb O O O O O O O Nb O O Nb O Sr O Nb", "tags": "1011100110110100010100100110001000010111100100001000111100111110010101012111221222212211122121112112112221111211222212122112211221112212211122211111111111111111111111111", "positions_angstrom": [[7.794, 2.6, 9.96], [5.072, 6.774, 6.603], [5.94, 5.666, 9.761], [8.122, 4.31, 11.9], [0.939, 8.288, 12.018], [7.881, 7.636, 6.266], [1.552, 8.604, 6.608], [5.744, 8.259, 10.736], [4.354, 5.302, 9.812], [4.148, 9.952, 6.441], [8.05, 0.008, 11.805], [4.36, 4.824, 12.871], [2.979, 3.093, 6.51], [3.523, 2.17, 12.507], [3.766, 5.393, 8.333], [9.77, 1.144, 8.697], [4.413, 2.364, 6.742], [5.442, 8.835, 12.222], [8.202, 1.289, 9.101], [4.011, 3.868, 10.484], [1.189, 4.68, 8.092], [5.832, 3.13, 6.434], [1.73, 0.262, 12.279], [2.469, 7.542, 7.473], [9.342, 5.638, 5.544], [0.984, 6.717, 11.729], [3.319, 0.637, 12.004], [9.357, 4.074, 5.991], [6.7, 7.83, 8.457], [0.802, 9.751, 7.472], [1.121, 6.476, 10.103], [0.252, 5.694, 8.953], [4.373, 0.968, 5.893], [9.897, 6.681, 7.952], [2.63, 5.498, 6.01], [7.996, 6.796, 10.71], [3.447, 0.871, 8.895], [8.028, 1.55, 12.33], [0.586, 9.879, 10.048], [5.935, 2.901, 11.898], [10.073, 6.039, 12.159], [7.42, 2.819, 6.713], [1.883, 1.278, 8.711], [6.142, 3.081, 19.001], [0.444, 3.66, 5.903], [4.423, 2.023, 8.33], [1.805, 4.212, 6.635], [0.62, 0.262, 8.711], [6.927, 9.553, 12.531], [3.784, 10.035, 8.033], [9.432, 7.019, 6.412], [6.34, 7.835, 6.88], [4.348, 10.002, 12.555], [9.644, 4.892, 9.833], [6.609, 7.149, 9.921], [2.195, 6.248, 12.715], [8.34, 2.939, 5.305], [7.462, 1.465, 7.647], [3.777, 6.44, 10.802], [3.686, 0.589, 10.436], [4.434, 3.431, 12.012], [8.916, 5.501, 11.149], [3.797, 6.292, 12.423], [3.541, 6.37, 7.058], [8.438, 3.956, 7.389], [7.883, 0.042, 10.157], [2.795, 9.296, 5.735], [7.484, 2.869, 11.536], [5.598, 9.187, 6.315], [9.595, 10.08, 12.26], [0.24, 7.899, 5.869], [0.591, 9.775, 11.637], [7.766, 3.102, 22.676], [6.454, 4.901, 20.773], [2.307, 6.581, 20.568], [2.188, 0.398, 15.652], [7.765, 10.103, 22.677], [3.927, 1.348, 23.174], [1.722, 0.819, 18.554], [1.261, 6.597, 24.269], [7.809, 1.35, 24.634], [10.293, 6.599, 22.875], [10.292, 3.099, 22.877], [7.56, 3.036, 20.564], [2.556, 4.848, 24.645], [1.262, 3.097, 24.269], [4.553, 1.502, 17.325], [5.92, 9.552, 17.765], [8.915, 1.438, 21.06], [7.809, 4.849, 24.632], [6.516, 3.096, 24.264], [1.345, 8.423, 20.503], [9.179, 4.848, 23.161], [2.224, 3.266, 20.643], [2.46, 4.713, 17.507], [7.849, 10.066, 20.491], [0.115, 1.347, 24.69], [0.901, 6.455, 18.945], [8.939, 8.286, 21.039], [5.369, 1.346, 24.695], [8.913, 4.745, 21.052], [2.246, 3.103, 16.344], [1.262, 10.096, 24.27], [0.115, 4.849, 24.691], [2.515, 6.601, 22.688], [3.422, 6.108, 18.872], [10.131, 4.887, 19.409], [3.714, 4.854, 21.059], [5.007, 4.815, 19.359], [10.292, 10.097, 22.878], [7.312, 1.669, 16.598], [1.132, 3.584, 18.802], [5.04, 10.097, 22.882], [6.516, 6.596, 24.263], [2.556, 1.351, 24.646], [5.368, 8.346, 24.694], [4.801, 1.436, 19.47], [9.179, 1.348, 23.162], [3.518, 1.478, 21.066], [2.514, 3.102, 22.686], [7.766, 6.601, 22.676], [4.704, 8.268, 18.997], [8.995, 3.143, 19.076], [2.557, 8.35, 24.643], [3.928, 8.347, 23.172], [8.827, 6.491, 19.126], [7.39, 6.754, 20.551], [5.369, 4.847, 24.694], [7.808, 8.349, 24.631], [6.049, 6.583, 18.827], [2.044, 10.36, 20.504], [10.188, 8.169, 19.196], [0.114, 8.346, 24.691], [5.04, 3.097, 22.882], [1.506, 8.572, 14.801], [6.516, 10.096, 24.264], [9.18, 8.347, 23.161], [1.914, 6.056, 16.224], [6.367, 1.124, 20.659], [9.779, 4.757, 17.162], [5.04, 6.596, 22.88], [3.927, 4.847, 23.173], [2.514, 10.103, 22.687], [1.08, 4.918, 20.966], [2.641, 1.428, 16.986], [10.172, 1.478, 19.156], [4.545, 4.463, 17.2], [10.387, 0.072, 14.936], [0.967, 1.661, 20.746], [8.352, 8.914, 18.512], [9.515, 2.794, 14.915], [8.247, 0.779, 18.838], [4.772, 7.507, 12.988], [5.752, 3.06, 16.458], [10.097, 1.581, 17.227], [0.304, 8.557, 17.31], [3.426, 8.383, 17.375], [3.839, 10.116, 19.467], [10.347, 10.174, 19.752], [3.59, 3.166, 19.148], [6.416, 8.588, 20.416], [8.977, 3.15, 16.526], [5.208, 2.854, 14.853], [3.864, 7.914, 20.857], [1.855, 7.938, 16.405], [7.285, 4.268, 16.354], [7.977, 6.615, 16.893], [8.295, 9.415, 15.844], [7.545, 10.257, 17.264]]}, "structure_after_r2SCAN": {"cell_angstrom": [10.5, 10.5, 30.0], "elements": "O O O O O O Si O Si Si Si O O O O O Si Si Si O O O O O O Si Si Si O O O Si O O O O Si O O O O Si O O O O Si Si O O Si Si O O Si O O O O O Si Si Si Si O O O Si O O O Si O O Hf O O Hf O Hf O O O Hf O Hf O O O O Hf O Hf Hf Hf Hf O O O O O O Hf O O O Hf O Hf O O O O Hf O O Hf Hf O O O Hf O O Hf O Hf O O O Hf Hf O O O Hf Hf O O O O Hf O O Nb Nb O Sr O O O O O Nb O O O O O O O Nb O O Nb O Sr O Nb", "tags": "1011100110110100010100100110001000010111100100001000111100111110010101012111221222212211122121112112112221111211222212122112211221112212211122211111111111111111111111111", "positions_angstrom": [[7.851, 2.616, 9.948], [5.072, 6.774, 6.603], [5.917, 5.665, 9.775], [8.111, 4.315, 11.902], [0.874, 8.299, 12.06], [7.881, 7.636, 6.266], [1.552, 8.604, 6.608], [5.775, 8.264, 10.733], [4.323, 5.326, 9.826], [4.148, 9.952, 6.441], [8.06, 0.036, 11.82], [4.353, 4.834, 12.846], [2.979, 3.093, 6.51], [3.561, 2.166, 12.529], [3.766, 5.393, 8.333], [9.77, 1.144, 8.697], [4.413, 2.364, 6.742], [5.491, 8.832, 12.224], [8.202, 1.289, 9.101], [3.896, 3.908, 10.483], [1.189, 4.68, 8.092], [5.832, 3.13, 6.434], [1.766, 0.252, 12.292], [2.469, 7.542, 7.473], [9.342, 5.638, 5.544], [0.973, 6.732, 11.731], [3.363, 0.634, 12.009], [9.357, 4.074, 5.991], [6.7, 7.83, 8.457], [0.802, 9.751, 7.472], [1.106, 6.5, 10.102], [0.252, 5.694, 8.953], [4.373, 0.968, 5.893], [9.897, 6.681, 7.952], [2.63, 5.498, 6.01], [8.006, 6.78, 10.689], [3.447, 0.871, 8.895], [7.951, 1.572, 12.339], [0.641, 9.863, 10.036], [5.89, 2.932, 11.697], [10.067, 6.039, 12.165], [7.42, 2.819, 6.713], [1.883, 1.278, 8.711], [7.032, 3.475, 18.678], [0.444, 3.66, 5.903], [4.423, 2.023, 8.33], [1.805, 4.212, 6.635], [0.62, 0.262, 8.711], [6.981, 9.524, 12.541], [3.784, 10.035, 8.033], [9.432, 7.019, 6.412], [6.34, 7.835, 6.88], [4.419, 10.018, 12.523], [9.661, 4.88, 9.837], [6.613, 7.138, 9.92], [2.194, 6.275, 12.701], [8.34, 2.939, 5.305], [7.462, 1.465, 7.647], [3.774, 6.486, 10.805], [3.686, 0.602, 10.436], [4.411, 3.45, 11.979], [8.921, 5.489, 11.146], [3.801, 6.317, 12.43], [3.541, 6.37, 7.058], [8.438, 3.956, 7.389], [7.869, 0.058, 10.166], [2.795, 9.296, 5.735], [7.465, 2.885, 11.508], [5.598, 9.187, 6.315], [9.623, 10.17, 12.208], [0.24, 7.899, 5.869], [0.596, 9.791, 11.624], [8.668, 3.548, 22.366], [7.347, 5.303, 20.445], [3.185, 7.008, 20.253], [3.082, 0.678, 15.424], [8.667, 10.549, 22.367], [4.829, 1.794, 22.864], [2.577, 1.297, 18.269], [2.164, 7.043, 23.959], [8.712, 1.796, 24.324], [11.196, 7.045, 22.565], [11.195, 3.545, 22.567], [8.439, 3.452, 20.254], [3.459, 5.294, 24.335], [2.164, 3.543, 23.959], [5.432, 1.926, 16.955], [6.787, 10.451, 17.982], [9.819, 1.884, 20.752], [8.711, 5.296, 24.322], [7.419, 3.543, 23.953], [2.241, 8.873, 20.215], [10.081, 5.294, 22.851], [3.161, 3.697, 20.321], [3.376, 5.044, 17.165], [8.742, 10.511, 20.188], [1.018, 1.794, 24.379], [1.756, 6.963, 18.658], [9.854, 8.723, 20.717], [6.272, 1.793, 24.385], [9.798, 5.274, 20.729], [3.112, 3.446, 15.975], [2.165, 10.543, 23.959], [1.017, 5.295, 24.381], [3.418, 7.047, 22.378], [4.208, 6.372, 18.57], [11.028, 5.361, 19.092], [4.633, 5.257, 20.75], [5.892, 5.219, 19.033], [11.194, 10.543, 22.568], [8.238, 2.108, 16.284], [2.015, 4.008, 18.486], [5.942, 10.544, 22.572], [7.418, 7.043, 23.952], [3.459, 1.797, 24.336], [6.271, 8.793, 24.384], [5.731, 1.771, 19.127], [10.082, 1.794, 22.852], [4.443, 1.919, 20.745], [3.416, 3.548, 22.376], [8.669, 7.048, 22.366], [5.668, 8.781, 18.806], [9.912, 3.608, 18.806], [3.459, 8.796, 24.333], [4.831, 8.793, 22.862], [9.696, 6.955, 18.762], [8.315, 7.136, 20.255], [6.271, 5.294, 24.384], [8.711, 8.795, 24.321], [6.899, 7.023, 18.538], [2.882, 10.821, 20.245], [11.078, 8.646, 18.893], [1.017, 8.792, 24.381], [5.942, 3.544, 22.572], [2.516, 8.847, 14.542], [7.418, 10.542, 23.954], [10.082, 8.794, 22.851], [2.869, 6.47, 15.952], [7.275, 1.573, 20.375], [10.688, 5.188, 16.843], [5.943, 7.043, 22.57], [4.829, 5.293, 22.863], [3.416, 10.55, 22.377], [1.983, 5.35, 20.63], [3.524, 1.811, 16.687], [11.095, 1.959, 18.863], [5.459, 4.872, 16.852], [11.256, 0.266, 14.89], [1.846, 2.144, 20.471], [9.222, 9.406, 18.221], [10.396, 3.265, 14.562], [9.182, 1.279, 18.542], [4.822, 7.502, 12.984], [6.647, 3.473, 16.126], [10.994, 2.007, 16.9], [1.288, 9.075, 17.007], [4.513, 8.746, 17.065], [4.591, 10.524, 19.19], [11.236, 10.639, 19.459], [4.485, 3.534, 18.783], [7.341, 8.984, 20.186], [9.901, 3.587, 16.189], [6.112, 3.254, 14.518], [4.78, 8.301, 20.537], [2.862, 8.338, 16.185], [8.186, 4.676, 16.045], [8.8, 7.028, 16.541], [8.974, 9.794, 15.625], [8.392, 10.782, 17.046]]}, "run_times": ["melt and quench of 2 cells with the learned potential PET-MAD, 64 runs (169 atoms): 2,205 to 4,944 s each on 4 vCPUs (AMD EPYC, Intel Xeon).", "r²SCAN relaxation, 128 runs (169 atoms): 111 to 1,099 s each on 16 vCPUs (AMD EPYC, Intel Xeon).", "HSE06 single point, 4 runs (169 atoms): 455 to 618 s each on 16 vCPUs (AMD EPYC)."]}